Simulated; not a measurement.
{"formula": "CeCr6S8", "space_group": "R-3", "property": "altermagnetism and spin splitting", "method": {"name": "r²SCAN", "program": "dft", "known_error": "Its classing of a given order agreed with a second analysis for all 137 antiferromagnets in our tests, so it is as sure as the calculated order and structure."}, "notes": ["These values belong to the calculated collinear order, which may well not be the real one, and another order would have others.", "The remaining notes are on the crystal's structure and ground state.", "r²SCAN leaves the 4f electron of trivalent Ce at the Fermi level, which can make an insulator a metal. A partly filled 4f shell has several states in r²SCAN, and a calculation can end in one that is up to 0.1 eV per atom above the lowest.", "r²SCAN can give a metal moments that are too large, or that the real one lacks, and can choose the wrong order.", "r²SCAN's large moments on Cr made several metals' volumes over 5% too large in our tests.", "r²SCAN puts the magnetic metals Cr, Fe and Co too low in energy beside many of their compounds, so this crystal's energy above the hull may be too high."], "caution": "The crystal's structure or ground state is in some doubt; see the notes after the results.", "structure": {"cell": {"a": 9.181, "c": 11.348}, "sites": [["Ce", "3a", 0, 0, 0], ["Cr", "18f", 0.0219, 0.194, 0.3932], ["S", "6c", 0, 0, 0.2502], ["S", "18f", 0.0147, 0.3904, 0.2506]], "relaxed_in": "r²SCAN", "starting_structure": "a guess, made by putting other elements into another crystal's structure, and relaxing or resizing it with learned potentials"}, "values": {"is_altermagnet": false, "largest_spin_moment_within_a_sphere_μB": 2.88}, "ground_state": {"method": "r²SCAN", "program": "dft", "energy_above_hull_meV_per_atom": 41, "magnetic_order": "antiferromagnetic"}, "notes_on_the_results": {"notes": ["In the calculated order, Cr spins are opposed in 2/3 of the Cr–Cr pairs at 2.93 Å and in 7/9 at 2.95 Å. In the calculated order, Ce spins are opposed in all of the Ce–Ce pairs at 6.51 Å and in none at 9.18 Å. The real crystal's pattern can be another.", "It isn't an altermagnet, since a translation takes one spin's atoms to the other's, which makes the two spins' bands the same at every k-point. None of the orders that were searched is one.", "The remaining notes are on the crystal's structure and ground state.", "In its magnetic order, a distortion strains the crystal by up to 1.2% and shifts atoms by up to 0.08 Å, which is averaged out in the structure that is given.", "The ground state's bands, in r²SCAN, touch or overlap only slightly, and that functional can close a real gap."]}}